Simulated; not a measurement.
{"formula": "CsTl2SF", "space_group": "P2_1/m", "property": "Bader charges", "method": {"name": "r²SCAN+rVV10, with Bader's analysis of the density", "program": "our DFT code", "known_error": "In our tests on over 100 crystals, our DFT code's and VASP's mean charges of an element differed by 0.01 e in the median, and by about 0.3 e at most, in perchlorates, where our DFT code's match a calculation with all the electrons."}, "notes": ["Sites are numbered by element in the order of the structure's list, and are given only where an element's atoms differ by 0.05 e or more.", "A Bader charge is not an oxidation state: in a salt it's usually smaller, and in an alloy it also counts how the atoms share the space.", "Our own script averages the atoms' charges, and gives any maximum of the density on a bond between two like atoms of a non-metal or metalloid to those atoms.", "The values leave out spin–orbit coupling.", "The remaining notes are on the crystal's structure and ground state.", "Without spin–orbit coupling, the gap in r²SCAN+rVV10 of a halide of Tl or Pb is typically about 10% too narrow.", "With spin–orbit coupling a gap in r²SCAN+rVV10 is usually too narrow, so it needn't be nearer the real one than the gap without."], "caution": "The crystal's structure or ground state is in some doubt; see the notes after the results.", "values": {"mean_charges_e": {"Cs": 0.84, "Tl": 0.5, "S": -1.02, "F": -0.83}, "charges_of_unlike_sites_e": {"Tl1": 0.58, "Tl2": 0.42}, "mean_basin_volumes_Å3": {"Cs": 36.5, "Tl": 33.6, "S": 29.8, "F": 17.2}}, "structure": {"cell": {"a": 8.064, "b": 4.101, "c": 9.296, "beta": 101.24}, "sites": [["Cs", "2e", 0.0383, 0.25, 0.3069], ["Tl", "2e", 0.5446, 0.25, 0.3481], ["Tl", "2e", 0.6942, 0.25, 0.9545], ["S", "2e", 0.3361, 0.25, 0.8357], ["F", "2e", 0.8091, 0.25, 0.5044]], "relaxed_in": "r²SCAN+rVV10", "starting_structure": "a calculated one from the Alexandria database"}, "ground_state": {"method": "r²SCAN+rVV10", "program": "our DFT code", "energy_above_hull_meV_per_atom": 58, "magnetic_order": "none"}, "notes_on_the_results": {"notes": ["The remaining notes are on the crystal's structure and ground state.", "The crystal's strongest bonds, judged by their lengths, formed layers before its relaxation, and now form a three-dimensional network."]}, "run_times": {"this_property": ["Our DFT code, r²SCAN+rVV10 single point with Bader charges (10 atoms, 120 k-points): 30 s on 4 vCPUs (Intel Xeon)."]}}